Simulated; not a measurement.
{"series": "A molecule breaks one of a surface atom's bonds (the etchant: HCl; the proton's relay: none; the surface: α-cristobalite SiO₂(101) with 4.9 single silanols per nm²; the site: 1; the bond: to *O (a back bond); the atom's bonds to the solid: 3)", "what_changes": "the atom's end groups", "about": "These values are gathered from the members' own records, and the series may have further members that aren't given here. A pair of members is compared in the methods that have both. The methods disagree on it if two put it in opposite orders, each by more than any stated margin, and it's otherwise too close to tell if one is within that margin. Signs are counted likewise. A percentage is null where the mean size is within the margin. Agreement between methods doesn't show that they're right.", "quantities": [{"quantity": "the barrier from the lowest earlier minimum on the surface to the saddle, in eV", "methods_and_checks": ["Plane-wave PAW DFT on slabs in VASP 6.6.1, with no zero-point terms. A learned potential proposed the structures, r²SCAN+rVV10 converged them, and any other method is a single point on those. Where 17 saddles from the same search were set against experiments, mostly for small molecules on silicon and metals, r²SCAN+rVV10's energy from the gas was off by 0.38 eV on average (70% of their mean size), and too low in 16. Against seven measured activation energies of eliminations from silanes, halodisilanes and germanes in the gas, r²SCAN+rVV10 with zero-point terms was off by 0.18 eV on average (8%), and missed our mark on the changes between like reactions (0.28 eV off, or about 100% of their mean size). On those molecules ωB97M-V (7%) and CCSD(T) (5%) met our marks. The highest step of one atom's removal didn't predict the measured activation energies of eight whole etches of Si and SiO₂, and missed our mark. Three of those, all by halogens or their atoms, had a stage for which no path to a stable product was found, and the other five were off by 0.8 eV on average (about 80%). These checks, and any counts of repeated searches, are from calculations in our DFT code, another code. The quickest 26 of 28 steps that were searched afresh in both codes had the same sort of outcome, though in one a search found only a part of the path. Their r²SCAN+rVV10 barriers and other energies differed by a mean 0.018 eV (under 2%), and by at most 0.05 eV but for two reaction energies (0.13 and 0.28 eV), whose searches probably found different products. The other 2 weren't compared. RPBE has no dispersion term, so can put a state that dispersion binds, as it does a large adsorbed molecule, far too high. The methods' agreement is therefore also counted without it. A value “on a cluster” is a hybrid's on the slab, corrected to the named method on a cluster that is cut from it, and so isn't independent of that hybrid's."], "members": [{"r²SCAN+rVV10": 1.65, "CCSD(T) on a cluster": 1.84, "HSE06-D3(BJ)": 1.66, "rev-vdW-DF2": 1.61, "RPBE": 1.8, "ωB97M-V on a cluster": 1.72}, {"r²SCAN+rVV10": 1.77, "CCSD(T) on a cluster": 1.97, "HSE06-D3(BJ)": 1.8, "rev-vdW-DF2": 1.7, "RPBE": 1.89, "ωB97M-V on a cluster": 1.8}, {"note": "Its own record lists a doubt. In its adsorbed complex a proton is shared or has passed to a base.", "r²SCAN+rVV10": 1.94, "CCSD(T) on a cluster": 1.93, "HSE06-D3(BJ)": 1.96, "rev-vdW-DF2": 1.88, "RPBE": 2.08, "ωB97M-V on a cluster": 1.87}, {"r²SCAN+rVV10": 1.65, "CCSD(T) on a cluster": 1.71, "HSE06-D3(BJ)": 1.67, "rev-vdW-DF2": 1.55, "RPBE": 1.69, "ωB97M-V on a cluster": 1.6}, {"r²SCAN+rVV10": 1.81, "HSE06-D3(BJ)": 1.85, "rev-vdW-DF2": 1.74, "RPBE": 1.89}, {"note": "It counts from an adsorbed form off the path, in which the gas lies 5.6 Å from the nearest of the surface's reacting atoms, and 0.18 eV of it in r²SCAN+rVV10 is only the rise from there to the path's start.", "r²SCAN+rVV10": 1.83, "CCSD(T) on a cluster": 2.01, "HSE06-D3(BJ)": 1.84, "rev-vdW-DF2": 1.72, "RPBE": 1.89, "ωB97M-V on a cluster": 1.88}, {"r²SCAN+rVV10": 1.85, "CCSD(T) on a cluster": 2.02, "HSE06-D3(BJ)": 1.85, "rev-vdW-DF2": 1.75, "RPBE": 1.87, "ωB97M-V on a cluster": 1.89}, {"r²SCAN+rVV10": 1.51, "CCSD(T) on a cluster": 1.67, "HSE06-D3(BJ)": 1.49, "rev-vdW-DF2": 1.45, "RPBE": 1.51, "ωB97M-V on a cluster": 1.54}]}, {"quantity": "the largest rise on the whole way from the reactants to the products, any desorption included, in eV", "methods_and_checks": ["Plane-wave PAW DFT on slabs in VASP 6.6.1, with no zero-point terms. A learned potential proposed the structures, r²SCAN+rVV10 converged them, and any other method is a single point on those. Where 17 saddles from the same search were set against experiments, mostly for small molecules on silicon and metals, r²SCAN+rVV10's energy from the gas was off by 0.38 eV on average (70% of their mean size), and too low in 16. Against seven measured activation energies of eliminations from silanes, halodisilanes and germanes in the gas, r²SCAN+rVV10 with zero-point terms was off by 0.18 eV on average (8%), and missed our mark on the changes between like reactions (0.28 eV off, or about 100% of their mean size). On those molecules ωB97M-V (7%) and CCSD(T) (5%) met our marks. The highest step of one atom's removal didn't predict the measured activation energies of eight whole etches of Si and SiO₂, and missed our mark. Three of those, all by halogens or their atoms, had a stage for which no path to a stable product was found, and the other five were off by 0.8 eV on average (about 80%). These checks, and any counts of repeated searches, are from calculations in our DFT code, another code. The quickest 26 of 28 steps that were searched afresh in both codes had the same sort of outcome, though in one a search found only a part of the path. Their r²SCAN+rVV10 barriers and other energies differed by a mean 0.018 eV (under 2%), and by at most 0.05 eV but for two reaction energies (0.13 and 0.28 eV), whose searches probably found different products. The other 2 weren't compared. RPBE has no dispersion term, so can put a state that dispersion binds, as it does a large adsorbed molecule, far too high. The methods' agreement is therefore also counted without it. A value “on a cluster” is a hybrid's on the slab, corrected to the named method on a cluster that is cut from it, and so isn't independent of that hybrid's."], "members": [{"r²SCAN+rVV10": 1.65, "CCSD(T) on a cluster": 1.84, "HSE06-D3(BJ)": 1.66, "rev-vdW-DF2": 1.61, "RPBE": 1.8, "ωB97M-V on a cluster": 1.72}, {"r²SCAN+rVV10": 1.77, "CCSD(T) on a cluster": 1.97, "HSE06-D3(BJ)": 1.8, "rev-vdW-DF2": 1.7, "RPBE": 1.89, "ωB97M-V on a cluster": 1.8}, {"note": "Its own record lists a doubt. In its adsorbed complex a proton is shared or has passed to a base.", "r²SCAN+rVV10": 1.94, "CCSD(T) on a cluster": 1.93, "HSE06-D3(BJ)": 1.96, "rev-vdW-DF2": 1.88, "RPBE": 2.16, "ωB97M-V on a cluster": 1.87}, {"r²SCAN+rVV10": 1.65, "CCSD(T) on a cluster": 1.71, "HSE06-D3(BJ)": 1.67, "rev-vdW-DF2": 1.55, "RPBE": 1.69, "ωB97M-V on a cluster": 1.6}, {"r²SCAN+rVV10": 1.81, "HSE06-D3(BJ)": 1.85, "rev-vdW-DF2": 1.74, "RPBE": 1.89}, {"note": "It counts from an adsorbed form off the path, in which the gas lies 5.6 Å from the nearest of the surface's reacting atoms, and 0.18 eV of it in r²SCAN+rVV10 is only the rise from there to the path's start.", "r²SCAN+rVV10": 1.83, "CCSD(T) on a cluster": 2.01, "HSE06-D3(BJ)": 1.84, "rev-vdW-DF2": 1.72, "RPBE": 1.89, "ωB97M-V on a cluster": 1.88}, {"r²SCAN+rVV10": 1.85, "CCSD(T) on a cluster": 2.02, "HSE06-D3(BJ)": 1.85, "rev-vdW-DF2": 1.75, "RPBE": 1.87, "ωB97M-V on a cluster": 1.89}, {"r²SCAN+rVV10": 1.51, "CCSD(T) on a cluster": 1.67, "HSE06-D3(BJ)": 1.49, "rev-vdW-DF2": 1.45, "RPBE": 1.51, "ωB97M-V on a cluster": 1.54}]}, {"quantity": "the saddle's energy from the gas, in eV", "methods_and_checks": ["Plane-wave PAW DFT on slabs in VASP 6.6.1, with no zero-point terms. A learned potential proposed the structures, r²SCAN+rVV10 converged them, and any other method is a single point on those. Where 17 saddles from the same search were set against experiments, mostly for small molecules on silicon and metals, r²SCAN+rVV10's energy from the gas was off by 0.38 eV on average (70% of their mean size), and too low in 16. Against seven measured activation energies of eliminations from silanes, halodisilanes and germanes in the gas, r²SCAN+rVV10 with zero-point terms was off by 0.18 eV on average (8%), and missed our mark on the changes between like reactions (0.28 eV off, or about 100% of their mean size). On those molecules ωB97M-V (7%) and CCSD(T) (5%) met our marks. The highest step of one atom's removal didn't predict the measured activation energies of eight whole etches of Si and SiO₂, and missed our mark. Three of those, all by halogens or their atoms, had a stage for which no path to a stable product was found, and the other five were off by 0.8 eV on average (about 80%). These checks, and any counts of repeated searches, are from calculations in our DFT code, another code. The quickest 26 of 28 steps that were searched afresh in both codes had the same sort of outcome, though in one a search found only a part of the path. Their r²SCAN+rVV10 barriers and other energies differed by a mean 0.018 eV (under 2%), and by at most 0.05 eV but for two reaction energies (0.13 and 0.28 eV), whose searches probably found different products. The other 2 weren't compared. RPBE has no dispersion term, so can put a state that dispersion binds, as it does a large adsorbed molecule, far too high. The methods' agreement is therefore also counted without it. A value “on a cluster” is a hybrid's on the slab, corrected to the named method on a cluster that is cut from it, and so isn't independent of that hybrid's."], "members": [{"r²SCAN+rVV10": 1.24, "CCSD(T) on a cluster": 1.46, "HSE06-D3(BJ)": 1.26, "rev-vdW-DF2": 1.24, "RPBE": 1.73, "ωB97M-V on a cluster": 1.33}, {"r²SCAN+rVV10": 1.3, "CCSD(T) on a cluster": 1.51, "HSE06-D3(BJ)": 1.33, "rev-vdW-DF2": 1.25, "RPBE": 1.79, "ωB97M-V on a cluster": 1.35}, {"note": "Its own record lists a doubt. In its adsorbed complex a proton is shared or has passed to a base.", "r²SCAN+rVV10": 1.08, "CCSD(T) on a cluster": 1.25, "HSE06-D3(BJ)": 1.09, "rev-vdW-DF2": 1.08, "RPBE": 1.6, "ωB97M-V on a cluster": 1.13}, {"r²SCAN+rVV10": 1.15, "CCSD(T) on a cluster": 1.36, "HSE06-D3(BJ)": 1.18, "rev-vdW-DF2": 1.1, "RPBE": 1.58, "ωB97M-V on a cluster": 1.21}, {"r²SCAN+rVV10": 1.31, "CCSD(T) on a cluster": 1.52, "HSE06-D3(BJ)": 1.35, "rev-vdW-DF2": 1.28, "RPBE": 1.72, "ωB97M-V on a cluster": 1.39}, {"r²SCAN+rVV10": 1.37, "CCSD(T) on a cluster": 1.55, "HSE06-D3(BJ)": 1.36, "rev-vdW-DF2": 1.3, "RPBE": 1.76, "ωB97M-V on a cluster": 1.42}, {"r²SCAN+rVV10": 1.35, "CCSD(T) on a cluster": 1.55, "HSE06-D3(BJ)": 1.36, "rev-vdW-DF2": 1.29, "RPBE": 1.74, "ωB97M-V on a cluster": 1.41}, {"r²SCAN+rVV10": 1.01, "CCSD(T) on a cluster": 1.19, "HSE06-D3(BJ)": 1.0, "rev-vdW-DF2": 0.97, "RPBE": 1.34, "ωB97M-V on a cluster": 1.06}]}, {"quantity": "the adsorption energy, in eV", "methods_and_checks": ["Plane-wave PAW DFT on slabs in VASP 6.6.1, with no zero-point terms. A learned potential proposed the structures, r²SCAN+rVV10 converged them, and any other method is a single point on those. Where 17 saddles from the same search were set against experiments, mostly for small molecules on silicon and metals, r²SCAN+rVV10's energy from the gas was off by 0.38 eV on average (70% of their mean size), and too low in 16. Against seven measured activation energies of eliminations from silanes, halodisilanes and germanes in the gas, r²SCAN+rVV10 with zero-point terms was off by 0.18 eV on average (8%), and missed our mark on the changes between like reactions (0.28 eV off, or about 100% of their mean size). On those molecules ωB97M-V (7%) and CCSD(T) (5%) met our marks. The highest step of one atom's removal didn't predict the measured activation energies of eight whole etches of Si and SiO₂, and missed our mark. Three of those, all by halogens or their atoms, had a stage for which no path to a stable product was found, and the other five were off by 0.8 eV on average (about 80%). These checks, and any counts of repeated searches, are from calculations in our DFT code, another code. The quickest 26 of 28 steps that were searched afresh in both codes had the same sort of outcome, though in one a search found only a part of the path. Their r²SCAN+rVV10 barriers and other energies differed by a mean 0.018 eV (under 2%), and by at most 0.05 eV but for two reaction energies (0.13 and 0.28 eV), whose searches probably found different products. The other 2 weren't compared. RPBE has no dispersion term, so can put a state that dispersion binds, as it does a large adsorbed molecule, far too high. The methods' agreement is therefore also counted without it. A value “on a cluster” is a hybrid's on the slab, corrected to the named method on a cluster that is cut from it, and so isn't independent of that hybrid's."], "members": [{"r²SCAN+rVV10": -0.42, "CCSD(T) on a cluster": -0.39, "HSE06-D3(BJ)": -0.4, "rev-vdW-DF2": -0.37, "RPBE": -0.07, "ωB97M-V on a cluster": -0.39}, {"r²SCAN+rVV10": -0.48, "CCSD(T) on a cluster": -0.45, "HSE06-D3(BJ)": -0.47, "rev-vdW-DF2": -0.44, "RPBE": -0.1, "ωB97M-V on a cluster": -0.45}, {"note": "Its own record lists a doubt. In its adsorbed complex a proton is shared or has passed to a base.", "r²SCAN+rVV10": -0.87, "CCSD(T) on a cluster": -0.68, "HSE06-D3(BJ)": -0.87, "rev-vdW-DF2": -0.8, "RPBE": -0.48, "ωB97M-V on a cluster": -0.74}, {"r²SCAN+rVV10": -0.5, "CCSD(T) on a cluster": -0.35, "HSE06-D3(BJ)": -0.48, "rev-vdW-DF2": -0.45, "RPBE": -0.11, "ωB97M-V on a cluster": -0.38}, {"r²SCAN+rVV10": -0.5, "HSE06-D3(BJ)": -0.5, "rev-vdW-DF2": -0.46, "RPBE": -0.17}, {"r²SCAN+rVV10": -0.46, "CCSD(T) on a cluster": -0.47, "HSE06-D3(BJ)": -0.48, "rev-vdW-DF2": -0.42, "RPBE": -0.13, "ωB97M-V on a cluster": -0.47}, {"r²SCAN+rVV10": -0.49, "CCSD(T) on a cluster": -0.47, "HSE06-D3(BJ)": -0.48, "rev-vdW-DF2": -0.46, "RPBE": -0.13, "ωB97M-V on a cluster": -0.47}, {"r²SCAN+rVV10": -0.49, "CCSD(T) on a cluster": -0.48, "HSE06-D3(BJ)": -0.5, "rev-vdW-DF2": -0.47, "RPBE": -0.17, "ωB97M-V on a cluster": -0.48}]}, {"quantity": "the reaction energy, in eV", "methods_and_checks": ["Plane-wave PAW DFT on slabs in VASP 6.6.1, with no zero-point terms. A learned potential proposed the structures, r²SCAN+rVV10 converged them, and any other method is a single point on those. Where 17 saddles from the same search were set against experiments, mostly for small molecules on silicon and metals, r²SCAN+rVV10's energy from the gas was off by 0.38 eV on average (70% of their mean size), and too low in 16. Against seven measured activation energies of eliminations from silanes, halodisilanes and germanes in the gas, r²SCAN+rVV10 with zero-point terms was off by 0.18 eV on average (8%), and missed our mark on the changes between like reactions (0.28 eV off, or about 100% of their mean size). On those molecules ωB97M-V (7%) and CCSD(T) (5%) met our marks. The highest step of one atom's removal didn't predict the measured activation energies of eight whole etches of Si and SiO₂, and missed our mark. Three of those, all by halogens or their atoms, had a stage for which no path to a stable product was found, and the other five were off by 0.8 eV on average (about 80%). These checks, and any counts of repeated searches, are from calculations in our DFT code, another code. The quickest 26 of 28 steps that were searched afresh in both codes had the same sort of outcome, though in one a search found only a part of the path. Their r²SCAN+rVV10 barriers and other energies differed by a mean 0.018 eV (under 2%), and by at most 0.05 eV but for two reaction energies (0.13 and 0.28 eV), whose searches probably found different products. The other 2 weren't compared. RPBE has no dispersion term, so can put a state that dispersion binds, as it does a large adsorbed molecule, far too high. The methods' agreement is therefore also counted without it. A value “on a cluster” is a hybrid's on the slab, corrected to the named method on a cluster that is cut from it, and so isn't independent of that hybrid's."], "members": [{"note": "It's to the lowest product found. The path's own is +0.26 eV in r²SCAN+rVV10.", "r²SCAN+rVV10": 0.06, "HSE06-D3(BJ)": 0.12, "rev-vdW-DF2": 0.09, "RPBE": 0.58}, {"note": "It's to the lowest product found. The path's own is +0.11 eV in r²SCAN+rVV10.", "r²SCAN+rVV10": 0.03, "HSE06-D3(BJ)": 0.07, "rev-vdW-DF2": 0.05, "RPBE": 0.57}, {"note": "Its own record lists a doubt. In its adsorbed complex a proton is shared or has passed to a base. It's to the lowest product found, which is at another bond or site than the path. The path's own is +1.00 eV in r²SCAN+rVV10. ", "r²SCAN+rVV10": -0.04, "HSE06-D3(BJ)": 0.0, "rev-vdW-DF2": 0.01, "RPBE": 0.43}, {"note": "It's to the lowest product found, which is at another bond or site than the path. The path's own is +0.82 eV in r²SCAN+rVV10.", "r²SCAN+rVV10": 0.05, "HSE06-D3(BJ)": 0.06, "rev-vdW-DF2": 0.09, "RPBE": 0.48}, {"note": "It's to the lowest product found, which is at another bond or site than the path. The path's own is +0.92 eV in r²SCAN+rVV10.", "r²SCAN+rVV10": 0.06, "HSE06-D3(BJ)": 0.08, "rev-vdW-DF2": 0.11, "RPBE": 0.51}, {"note": "It's to the lowest product found, which is at another bond or site than the path. The path's own is +0.91 eV in r²SCAN+rVV10.", "r²SCAN+rVV10": 0.08, "HSE06-D3(BJ)": 0.11, "rev-vdW-DF2": 0.1, "RPBE": 0.57}, {"note": "It's to the lowest product found, which is at another bond or site than the path. The path's own is +0.88 eV in r²SCAN+rVV10.", "r²SCAN+rVV10": 0.08, "HSE06-D3(BJ)": 0.11, "rev-vdW-DF2": 0.11, "RPBE": 0.57}, {"note": "It's to the lowest product found, which is at another bond or site than the path. The path's own is +0.61 eV in r²SCAN+rVV10.", "r²SCAN+rVV10": 0.02, "HSE06-D3(BJ)": 0.05, "rev-vdW-DF2": 0.05, "RPBE": 0.5}]}]}